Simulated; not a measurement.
{"formula": "TbAsO4", "space_group": "I4_1/amd", "property": "Seebeck coefficient against doping and temperature", "of": {"carriers": "electrons"}, "method": {"name": "Boltzmann equation at a constant relaxation time, on HSE06's bands without spin–orbit coupling, as our own script fitted them to its levels and r²SCAN's", "program": "Our DFT code and BoltzTraP2 26.3.1", "known_error": "In our only tests with gaps over 1 eV in r²SCAN, on three oxides and TiCoSb, whose gaps reach 2.2 eV, it fell short of all 14 measured coefficients, typically by a third. Those tests were with spin–orbit coupling."}, "notes": ["BoltzTraP2 interpolated the bands from 128 k-points that symmetry leaves distinct, and misses further points near the edges by about 2 meV.", "Each mass is that of one parabolic band with as many electrons and the same conductivity or Seebeck coefficient.", "The values without an axis are for grains of all orientations side by side.", "While one sign of carrier conducts, the coefficient depends on how the relaxation time changes with energy, and not on its length. The second set of values has scattering in proportion to the density of states, which in doped crystals missed measurements by more, nearly always falling short, and sometimes had the wrong sign.", "The highest power factor is sought among the dopings of 10¹⁷ to 10²¹ per cm³ that give the coefficient the carriers' own sign, and leave the Fermi level within 0.5 eV of the gap.", "Doping only moves the Fermi level in the static crystal's bands, which is crude at 10²¹ per cm³. Phonon drag and polarons are left out, and whether the crystal can be so doped or so heated isn't calculated.", "The remaining notes are on the crystal's structure and ground state.", "Tb is calculated as trivalent, with its 4f electrons held in the core, so their moment and levels are left out. Its PAW file is pslibrary's, regenerated with an added f projector that was set by agreement with VASP.", "Tb's filled 4f level can really lie above the anions' bands, and narrow the gap greatly.", "The gap in r²SCAN is usually too narrow, unless a real 4f level lies inside it."], "caution": "Some of these results are doubtful; see the notes after them.", "structure": {"origin_choice": 2, "cell": {"a": 7.093, "c": 6.308}, "sites": [["Tb", "4a", 0, 0.75, 0.125], ["As", "4b", 0, 0.25, 0.375], ["O", "16h", 0, 0.069, 0.2015]], "relaxed_in": "r²SCAN", "starting_structure": "a measured one from the Crystallography Open Database"}, "values": {"net_doping_per_cm3": [1e+18, 1e+19, 1e+20, 1e+21], "seebeck_coefficient_microvolt_per_K": {"300 K": [-390, -200, -62, null], "600 K": [-480, -285, -115, null], "900 K": [-534, -338, -157, null]}, "seebeck_coefficient_with_scattering_by_density_of_states_microvolt_per_K": {"300 K": [-340, -157, -38, null], "600 K": [-430, -237, -77, null], "900 K": [-482, -286, -110, null]}, "seebeck_coefficient_by_axis_microvolt_per_K": {"a": {"300 K": [-390, -200, -62, null], "600 K": [-480, -285, -115, null], "900 K": [-534, -338, -156, null]}, "c": {"300 K": [-390, -200, -62, null], "600 K": [-480, -286, -116, null], "900 K": [-535, -339, -158, null]}}, "conductivity_over_relaxation_time_1e18_per_ohm_m_s": {"300 K": [0.062, 0.61, 5.8, null], "600 K": [0.06, 0.59, 5.6, null], "900 K": [0.057, 0.57, 5.5, null]}, "conductivity_over_relaxation_time_by_axis_1e18_per_ohm_m_s": {"a": {"300 K": [0.06, 0.6, 5.6, null], "600 K": [0.058, 0.57, 5.5, null], "900 K": [0.056, 0.55, 5.3, null]}, "c": {"300 K": [0.065, 0.65, 6.1, null], "600 K": [0.063, 0.63, 6.0, null], "900 K": [0.061, 0.6, 5.8, null]}}, "fermi_level_above_the_conduction_band_bottom_eV": {"300 K": [-0.05, 0.02, 0.17, null], "600 K": [-0.16, -0.03, 0.15, null], "900 K": [-0.29, -0.1, 0.13, null]}, "conductivity_mass_in_electron_masses": {"300 K": [0.46, 0.46, 0.49, null], "600 K": [0.47, 0.48, 0.5, null], "900 K": [0.49, 0.49, 0.51, null]}, "seebeck_mass_in_electron_masses": {"300 K": [0.45, 0.45, 0.46, null], "600 K": [0.45, 0.45, 0.46, null], "900 K": [0.46, 0.46, 0.47, null]}, "highest_power_factor_over_relaxation_time_1e10_W_per_m_K2_s": {"300 K": 2.7, "600 K": 7.6, "900 K": 14}, "doping_at_that_power_factor_per_cm3": {"300 K": 3e+19, "600 K": 7e+19, "900 K": 1e+20}, "seebeck_coefficient_at_that_power_factor_microvolt_per_K": {"300 K": -129, "600 K": -134, "900 K": -134}, "gap_of_these_bands_eV": 6.08}, "ground_state": {"method": "r²SCAN", "program": "our DFT code", "energy_above_hull_meV_per_atom": 0, "magnetic_order_without_4f_moments": "none"}, "notes_on_the_results": {"notes": ["The bands are r²SCAN's, corrected by a fit to HSE06's own levels at 57 k-points. Near the edges the fit misses a point that is left out of it by about 4 meV, on average.", "The bands have a gap of 6.08 eV, against a gap of 4.84 eV in r²SCAN. The 4f electrons of Tb are held in the core. That leaves out their moments, which would scatter the carriers, and their levels, which may lie in the gap and trap them.", "Within 0.3 eV of their bottom, the conduction bands have minima at Γ (one valley).", "These bands leave out spin–orbit coupling, which our DFT code can't give with the PAW files that we made to hold 4f in the core. It would change the coefficient wherever it splits or moves a band's edge. In VASP's r²SCAN, the bands have a gap of 4.76 eV with it, and a gap of 4.77 eV without.", "A null Seebeck coefficient at one doping is where the Fermi level would lie over 0.5 eV beyond the gap, which wasn't calculated.", "The remaining notes are on the crystal's structure and ground state.", "Learned potentials relaxed some other structures of this formula and put them higher, and DFT didn't calculate them, so one may still be lower."]}, "run_times": {"this_property": ["Our DFT code, r²SCAN single point with band energies, 5 runs (12 atoms, 4×4×4 k-mesh): from 12 s (bands at 16 k-points) to 19 s (bands at 96 k-points) on 4 vCPUs (Intel Xeon), summing to 73 s.", "Gaussian-process model of a hybrid's correction to the bands, 3 runs: 1 s each on 4 vCPUs (AMD EPYC), summing to 3 s.", "Our DFT code, HSE06 single point with band energies, 2 runs (12 atoms, 32 k-points, light settings): 2.1 min (bands at 20 k-points) and 3.7 min (bands at 28 k-points) on 16 vCPUs (Intel Xeon).", "BoltzTraP2, band interpolation and Boltzmann transport (12 atoms, 12 bands, 128 irreducible k-points): 4 s on 4 vCPUs (AMD EPYC).", "BoltzTraP2, band interpolation and search for valleys (12 atoms, 12 bands, 128 irreducible k-points): 2 s on 4 vCPUs (AMD EPYC).", "Together these used 98 vCPU-minutes."]}}